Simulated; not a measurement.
{"formula": "Ba2CuNpS5", "space_group": "Cmc2_1", "property": "electric field gradients and quadrupole couplings", "method": {"name": "r²SCAN+rVV10", "program": "dft", "known_error": "In our tests on 74 crystals, none a known magnet or with a U, 83 quadrupole couplings lay typically 10% from the measured ones, but small ones can be far off, and in four salts with nearly degenerate d orbitals Fe's Mössbauer splittings were mostly 1.6 to 3 times too large."}, "notes": ["The gradients are for atoms at rest. Vzz is the tensor's principal value of largest size. A coupling is the size of eQVzz/h, for the isotope's tabulated quadrupole moment Q (Stone, IAEA, INDC(NDS)-0833, 2021). A site's number counts its element's sites in the structure's order.", "Spin–orbit coupling is left out, which can move the gradients at and beside Np. In our tests it moved some heavy elements' by next to nothing, and Bi's in Bi₂Se₃ by over half.", "The gradients are those of the magnetic state, whose order, uneven filling of the orbitals or slight distortion can give a site a gradient or an asymmetry that the structure's symmetry forbids. Where it makes a site's atoms differ, the largest is given. An NQR line leaves out the hyperfine field of that order, which would split it.", "The remaining notes are on the crystal's structure and ground state.", "A partly filled 5f shell has several states in r²SCAN, and a calculation can end in one that is up to 0.1 eV per atom above the lowest, with another gap and another ranking of the magnetic orders.", "The ground state's moments on neptunium are the spins alone, without the orbital moments that spin–orbit coupling brings. The real moments on neptunium, and their order, may be quite different, or they may vanish.", "r²SCAN puts the filled 5f levels of neptunium too high and the empty ones too low, so the real gap may be much wider than r²SCAN's.", "r²SCAN+rVV10 can choose the wrong magnetic order, or give one to a crystal that really has none."], "caution": "Some of these results are doubtful; see the notes after them.", "values": {"sites": {"Ba1": {"Vzz_1e21_V_per_m2": -8.68, "asymmetry": 0.91, "isotope": "137Ba", "quadrupole_coupling_size_MHz": 49.5, "highest_NQR_line_MHz": 28.0}, "Ba2": {"Vzz_1e21_V_per_m2": 7.18, "asymmetry": 0.36, "isotope": "137Ba", "quadrupole_coupling_size_MHz": 41.0, "highest_NQR_line_MHz": 20.9}, "Cu": {"Vzz_1e21_V_per_m2": -1.99, "asymmetry": 0.54, "Vzz_axis": "at 15° to its shortest bond (to S)", "isotope": "63Cu", "quadrupole_coupling_size_MHz": 10.6, "highest_NQR_line_MHz": 5.55}, "Np": {"Vzz_1e21_V_per_m2": null}, "S1": {"Vzz_1e21_V_per_m2": -4.63, "asymmetry": 0.21, "isotope": "33S", "quadrupole_coupling_size_MHz": 7.76, "highest_NQR_line_MHz": 3.91}, "S2": {"Vzz_1e21_V_per_m2": -1.32, "asymmetry": 0.37, "isotope": "33S", "quadrupole_coupling_size_MHz": 2.22, "highest_NQR_line_MHz": 1.14}, "S3": {"Vzz_1e21_V_per_m2": 2.49, "asymmetry": 0.5, "isotope": "33S", "quadrupole_coupling_size_MHz": 4.17, "highest_NQR_line_MHz": 2.17}, "S4": {"Vzz_1e21_V_per_m2": 0.93, "asymmetry": 0.71, "isotope": "33S", "quadrupole_coupling_size_MHz": 1.57, "highest_NQR_line_MHz": 0.846}, "S5": {"Vzz_1e21_V_per_m2": 7.77, "asymmetry": 0.24, "isotope": "33S", "quadrupole_coupling_size_MHz": 13.0, "highest_NQR_line_MHz": 6.58}}}, "structure": {"cell": {"a": 4.088, "b": 17.427, "c": 12.789}, "sites": [["Ba", "4a", 0, 0.1164, 0], ["Ba", "4a", 0, 0.1202, 0.364], ["Cu", "4a", 0, 0.4365, 0.2702], ["Np", "4a", 0, 0.1936, 0.6751], ["S", "4a", 0, 0.0469, 0.6832], ["S", "4a", 0, 0.3022, 0.0365], ["S", "4a", 0, 0.3065, 0.3164], ["S", "4a", 0, 0.341, 0.681], ["S", "4a", 0, 0.5001, 0.4235]], "relaxed_in": "r²SCAN+rVV10", "starting_structure": "a calculated one from the Alexandria database"}, "ground_state": {"method": "r²SCAN+rVV10", "program": "dft", "energy_above_hull_meV_per_atom": 56, "magnetic_order": "antiferromagnetic"}, "notes_on_the_results": {"notes": ["In 10²¹ V/m², Vzz comes out as +18.1 (asymmetry 0.51) at Np. That isn't given as a value, since the f shell may be partly filled, and this calculation can't be relied on for which of its orbitals are filled.", "By Löwdin's projections, Cu's d orbitals hold 9.65 electrons, and dxy + dx²−y² − (dxz + dyz)/2 − dz² is +0.01, with z along the axis of Vzz. These counts move charge from anions to cations, so they compare only between sites with like neighbours, and to about 0.03 electron. A positive imbalance makes Vzz more positive, but uneven p orbitals, which aren't counted, often outweigh it.", "Where the asymmetry is near 1, Vzz's sign and axis say little.", "The remaining notes are on the crystal's structure and ground state.", "The ground state's band edges weren't searched for again with spin–orbit coupling, so its gap with that may be too wide."]}, "run_times": {"this_property": ["r²SCAN+rVV10 single point with electric field gradients (36 atoms, 60 k-points, spin-polarised): 4.1 min on 16 vCPUs (Intel Xeon).", "r²SCAN+rVV10 single point (36 atoms, 60 k-points, spin-polarised): 3.4 min on 16 vCPUs (Intel Xeon).", "Together these used 2.0 vCPU-hours."]}}